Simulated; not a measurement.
{"film": "amorphous In–Ga oxide (In:Ga = 1:5)", "defect": "one added H", "method": "Plane-wave PAW DFT in VASP 6.6.1, with the potentials In_d, Ga_d_GW, Zn, O and H, at 450 eV, in a periodic amorphous cell of about 72 metal atoms, made self-consistent at the one k-point (¼, ¼, ¼). Each run begins with a rough one in PBEsol, which in a charged cell gives a BRMIX warning, as it starts from neutral atoms. Every run is a single point at a structure that r²SCAN relaxed in our DFT code, in a cell that a learned potential had quenched. A defect's structure is a minimum from a search about one site. It needn't be the lowest there, nor its charge the stable one. The cell has one defect for about 100 O, and a uniform background cancels any charge. Its O are matched to the perfect film's by the least movement, which also names any vacant site, and a distance from the defect is from the nearest of that site and its H. The O K edge is the absorption of X-rays by one O's 1s electron, in the dipole approximation, as the mean of three polarisations. The cell is made self-consistent, without spin, with a whole 1s electron or half of one taken from that O and from the cell, in the meta-GGA r²SCAN or LAK. With that density held, the empty levels are found at four special k-points. A line's energy is its level, plus the cost in total energy of the whole hole in the same functional, plus one constant for each method, which puts crystalline ZnO's highest peak at 537.6 eV, the median of seven published spectra, which span 1.1 eV. Lines are Gaussians, 1 eV wide at half height, and there are no vibrations or excitations of a second electron. Everything is for 528 to 548 eV. The edge is where the cross-section first reaches 0.25 Mb, the mean energy is weighted by it, and a peak is a maximum that stands out by 3% of the highest. An initial-state shift is the depth of r²SCAN's 1s level with no hole, less the mean in the perfect cell. For that, the levels of the half of the atoms that lie furthest from the defect are aligned with the perfect cell's. The O is the hydroxyl's, or at a vacancy the one within 4 Å whose level the vacancy changes most, up or down. It's compared with the O at the same site of the perfect film. A film's spectrum would be the mean over all its O. The initial-state shifts aren't corrected for the charged defect's periodic images or background. In, Ga and Zn count as bonded to O within 2.65, 2.35 and 2.5 Å, and to H within 2.45, 2.2 and 2.25, and H to O within 1.3.", "film's_making": "The film is modelled by 8 cubic, periodic and stoichiometric cells of 180 atoms, with no surface and no hydrogen of their own. A learned potential cooled each from a melt, at 10 K/ps from 1,900 to 700 K, at no pressure. r²SCAN relaxed the cells to zero pressure, though a cube keeps a shear stress of about 1 GPa, and aged them: it put a vacancy (neutral, and +2) or a proton at each O, or a hydride beside each metal atom, relaxed, undid that and relaxed again, and kept any form that was over 0.04 eV lower with no O–O or metal–metal bond. A wider search can still find lower ones. A sputtered or ALD film isn't made so, and its structure may differ.", "known_errors": "At three sites in r²SCAN with a whole hole, a 3×3×3 mesh in place of the four k-points changed the cross-section by 1% on average, and moved the edge and peaks by at most 0.1 eV, though a faint peak can come or go. No larger cell was tried, and no second code has repeated a spectrum.", "lab_check": "Six measured peaks of crystalline β-Ga₂O₃, In₂O₃ and Mg(OH)₂ were compared with our nearest ones. On the scale that we had fixed beforehand, from the highest peaks of ZnO and MgO, r²SCAN's with a whole hole were 1.0 eV off on average, or 30% of the peaks' spacing, which misses our bar of 15%. That matched different peaks of MgO, so after seeing the spectra we set the scale here on ZnO alone. On it the miss is 0.5 eV (15%) with a whole hole in either functional, which is no fresh test. Half a hole does as well on the oxides, but gives no separate first peak in the hydroxide. The heights weren't checked, and we found no measured spectrum of a film like these or of a defect.", "series": "O K edges: added H atoms in amorphous In–Ga oxide (In:Ga = 1:5)", "cell": {"name": "cell 7, site 80", "atoms_with_no_defect": "In12 Ga60 O108", "side_Å": 12.94, "film's_density_g/cm³": 5.5}, "charge": "+1", "hydrogen_is": "a hydroxyl", "atoms_within_4_Å_of_the_defect_or_described_below,_by_their_numbers_in_this_cell,_xyz_in_Å": "H 180: 0.00 0.00 0.00; O 72: -0.86 -0.26 0.39; O 172: 1.70 -0.06 -0.44; Ga 27: -1.19 -2.00 -0.19; Ga 48: 2.08 -0.28 1.39; O 162: 0.08 -2.07 -1.61; O 136: 0.98 2.39 0.49; Ga 17: 1.81 1.69 -1.17; O 168: 0.85 -0.33 2.71; In 5: -1.30 -0.57 2.58; In 4: 2.05 -2.16 -0.96; In 3: -0.68 2.62 1.72; O 80: 0.51 2.51 -2.24; O 109: -2.03 1.35 2.47; O 150: -2.87 -1.86 -0.94; O 121: 2.81 -1.93 1.00; O 138: -2.34 -2.09 1.68; O 132: -2.06 0.81 -2.91; O 131: -0.57 -3.57 0.62; O 145: 3.21 1.13 1.75; Ga 69: -1.29 2.43 -2.68", "about_this_form": ["A wider search in r²SCAN has since found a lower form at this site and charge."], "O": "atom 72", "is": "a hydroxyl's O", "neighbours_(and_how_many_O_each_metal_has)": "Ga at 1.86 Å (5 O), In at 2.26 Å (6 O); H at 0.982 Å", "from_the_defect_Å": 0.98, "in_the_perfect_film": "Ga at 1.83 Å (5 O), Ga at 1.96 Å (5 O), In at 2.13 Å (6 O)", "moved_from_there_Å": 0.83, "initial-state_shift_in_r²SCAN_eV": 0.12, "of_which_the_change_from_the_perfect_film_eV": 0.84, "absorption_in_the_perfect_film": {"cross-section_in_Mb_at_every_0.5_eV_from_528_eV": {"r²SCAN, whole hole": "0.00 0.00 0.00 0.00 0.00 0.01 0.04 0.09 0.18 0.28 0.41 0.62 0.95 1.16 1.18 1.07 0.89 0.71 0.62 0.65 0.65 0.64 0.65 0.68 0.72 0.69 0.60 0.53 0.46 0.39 0.36 0.39 0.41 0.40 0.41 0.41 0.38 0.34 0.29 0.24 0.24", "r²SCAN, half a hole": "0.00 0.00 0.00 0.00 0.01 0.03 0.07 0.13 0.18 0.24 0.32 0.48 0.71 0.94 1.17 1.22 1.05 0.87 0.82 0.80 0.78 0.77 0.81 0.87 0.90 0.91 0.83 0.71 0.56 0.47 0.48 0.52 0.49 0.50 0.53 0.51 0.46 0.40 0.31 0.27 0.30", "LAK, whole hole": "0.00 0.00 0.00 0.00 0.00 0.01 0.04 0.11 0.19 0.28 0.41 0.61 0.95 1.16 1.16 1.03 0.86 0.68 0.59 0.63 0.63 0.62 0.61 0.63 0.67 0.66 0.60 0.52 0.44 0.38 0.38 0.39 0.39 0.38 0.40 0.40 0.36 0.32 0.28 0.24 0.25"}, "peaks_in_eV_(and_Mb)": {"r²SCAN, whole hole": "534.8 (1.19), 540.0 (0.72), 545.3 (0.41)", "r²SCAN, half a hole": "535.3 (1.24), 540.3 (0.92), 545.1 (0.53)", "LAK, whole hole": "534.7 (1.17), 540.1 (0.68)"}, "edge_eV": {"r²SCAN, whole hole": 532.36, "r²SCAN, half a hole": 532.56, "LAK, whole hole": 532.33}, "mean_energy_eV": {"r²SCAN, whole hole": 538.71, "r²SCAN, half a hole": 539.11, "LAK, whole hole": 538.67}}, "absorption_with_the_defect": {"cross-section_in_Mb_at_every_0.5_eV_from_528_eV": {"r²SCAN, whole hole": "0.00 0.00 0.00 0.00 0.00 0.00 0.00 0.00 0.01 0.05 0.13 0.25 0.39 0.56 0.74 0.83 0.86 0.93 0.99 1.05 1.03 0.98 1.04 1.06 0.98 0.87 0.76 0.69 0.64 0.59 0.51 0.45 0.41 0.39 0.38 0.37 0.37 0.38 0.38 0.35 0.35", "r²SCAN, half a hole": "0.00 0.00 0.00 0.00 0.00 0.00 0.00 0.01 0.03 0.08 0.15 0.21 0.31 0.42 0.54 0.65 0.76 0.79 0.78 0.77 0.77 0.79 0.85 0.93 1.06 1.29 1.34 1.17 1.03 0.95 0.79 0.67 0.60 0.55 0.51 0.48 0.46 0.46 0.43 0.42 0.43", "LAK, whole hole": "0.00 0.00 0.00 0.00 0.00 0.00 0.00 0.00 0.01 0.04 0.12 0.24 0.36 0.53 0.71 0.87 0.91 0.94 0.97 1.04 1.02 0.98 0.99 0.98 0.93 0.84 0.74 0.67 0.61 0.59 0.54 0.48 0.42 0.39 0.38 0.37 0.37 0.37 0.37 0.34 0.34"}, "peaks_in_eV_(and_Mb)": {"r²SCAN, whole hole": "537.6 (1.06), 539.3 (1.07)", "r²SCAN, half a hole": "540.8 (1.36)", "LAK, whole hole": "537.7 (1.05)"}, "edge_eV": {"r²SCAN, whole hole": 533.49, "r²SCAN, half a hole": 533.7, "LAK, whole hole": 533.55}, "mean_energy_eV": {"r²SCAN, whole hole": 539.67, "r²SCAN, half a hole": 540.44, "LAK, whole hole": 539.69}}, "change_from_the_perfect_film_eV": {"edge": {"r²SCAN, whole hole": 1.14, "r²SCAN, half a hole": 1.15, "LAK, whole hole": 1.22}, "mean energy": {"r²SCAN, whole hole": 0.96, "r²SCAN, half a hole": 1.32, "LAK, whole hole": 1.02}}, "run_times": ["r²SCAN ground state, with core levels and field gradients, in VASP, 2 runs (180 to 181 atoms): 547 to 568 s each on 16 vCPUs (AMD EPYC, Intel Xeon).", "r²SCAN single point with a core hole, and its absorption at that density, in VASP, 2 runs (180 to 181 atoms): 2,975 to 3,280 s each on 16 vCPUs (AMD EPYC).", "r²SCAN single point with half a core hole, and its absorption at that density, in VASP, 2 runs (180 to 181 atoms): 1,756 to 2,028 s each on 16 vCPUs (AMD EPYC, Intel Xeon).", "LAK single point with a core hole, and its absorption at that density, in VASP, 2 runs (180 to 181 atoms): 2,571 to 3,198 s each on 16 vCPUs (AMD EPYC, Intel Xeon).", "LAK ground state, with core levels and field gradients, in VASP, 2 runs (180 to 181 atoms): 754 to 759 s each on 16 vCPUs (AMD EPYC, Intel Xeon)."]}